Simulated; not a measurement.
{"formula": "Cs3As", "space_group": "P6_3cm", "property": "relaxed structure and ground state", "method": {"name": "SCAN", "program": "VASP 6.6.1", "in_general": "The crystal is relaxed with density functional theory in VASP, a plane-wave PAW code, using SCAN, a meta-GGA functional, with spin. DFT starts from a learned potential's guess (PET-MAD or PET-OMat) where that lies near the starting structure, and from the starting structure too where the guess goes far. A few collinear magnetic orders are tried wherever a moment survives, and the relaxation keeps the starting symmetry unless such an order lowers it. All this is at 0 K, for perfectly ordered crystals, without zero-point energy, spin–orbit coupling, a Hubbard U or long-range dispersion forces. VASP gives the energies, forces and stresses, and our own optimiser moves the atoms and the cell, with the stress corrected for the finite cutoff."}, "values": {"volume_Å3_per_atom": 47.42, "density_g_per_cm3": 4.15, "formation_energy_eV_per_atom": -0.398, "band_gap_eV": 0.28, "least_direct_gap_eV": 0.31, "magnetic_order": "none"}, "structure": {"cell": {"a": 10.82, "c": 11.225}, "sites": [["Cs", "2a", 0, 0, 0], ["Cs", "4b", "1/3", "2/3", 0.1358], ["Cs", "6c", 0.2909, 0, 0.2473], ["Cs", "6c", 0.37, 0, 0.9167], ["As", "6c", 0.3273, 0, 0.5812]], "relaxed_in": "SCAN", "starting_structure": "a measured one from the Crystallography Open Database", "before_relaxation": {"space_group": "P6_3cm", "cell": {"a": 10.783, "c": 11.147}, "sites": [["Cs", "2a", 0, 0, 0], ["Cs", "4b", "1/3", "2/3", 0.1258], ["Cs", "6c", 0.2957, 0, 0.2427], ["Cs", "6c", 0.3669, 0, 0.9112], ["As", "6c", 0.3284, 0, 0.5773]]}}, "measured": ["Measured at an unlisted temperature: a = 10.783 Å and c = 11.147 Å (Hirt and Deiseroth, Zeitschrift für Kristallographie - New Crystal Structures 218, 6, 2003; COD 8100296). The relaxed volume is 1.4% larger. In the measured cell, the relaxed fractional coordinates put every atom within 0.06 Å of its measured place."], "notes_on_the_results": {"notes": ["Relaxed Cs₃As: space group P6_3cm, 24 atoms in the primitive cell, 47.42 Å³ per atom, 4.15 g/cm³", "Neighbours: Cs1 has 3 As at 3.66 Å [CsAs₃, with angles of 114°]. Cs2 has 3 As at 3.69 Å [CsAs₃, with angles of 117°]. Cs3 has 3 As (1 at 3.77 and 2 at 3.84 Å) and 1 Cs at 3.81 Å [CsAs₃, with angles of 106 and 121°; 1 more As at 4.53 Å]. Cs4 has 4 As (1 at 3.76, 1 at 3.79 and 2 at 4.22 Å) and 7 Cs at 3.81 to 4.22 Å [CsAs₄ tetrahedron, uneven bonds, angles 93 to 126°]. As has 10 Cs at 3.66 to 4.22 Å.", "Formation energy: −0.398 eV per atom, from bcc Cs (space group Im-3m) and grey As (space group R-3m).", "Magnetism: no moments survive from a start with parallel spins.", "Band gap (SCAN): 0.28 eV, indirect, from M to Γ. The least direct gap is 0.31 eV, at Γ."]}, "run_times": {"this_calculation": ["VASP, SCAN single point (24 atoms, 2×2×2 k-mesh, spin-polarised, light settings): 21 min on 4 vCPUs (AMD EPYC).", "The learned potential PET-OMat, finite-difference Hessian to precondition DFT's relaxation, 2 runs (24 atoms): 9 to 19 s each on 4 vCPUs (AMD EPYC).", "VASP, SCAN relaxation, 2 runs (24 atoms): 24 min (3×3×3 k-mesh, 3 steps) and 34 min (18 k-points, 4 steps) on 16 vCPUs (AMD EPYC).", "VASP, SCAN single point with band energies (24 atoms, 3×3×3 k-mesh, bands at 65 k-points): 57 min on 16 vCPUs (AMD EPYC).", "Together these used 32 vCPU-hours."]}}